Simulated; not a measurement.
{"fragment": "RuCl3", "formula": "RuCl3", "face": "RuAl(110)", "about": "Part of a network of reactions for the thermal atomic layer deposition of RuAl on itself. The slab was cut from the crystal at rev-vdW-DF2's lattice (a = 2.993 Å), and is 6.3 Å thick, with its lowest 50% of atoms held and Al and Ru outermost. In rev-vdW-DF2 its surface energy is 42% above that of the lowest face that was tried, (100), at chemical potentials midway between those of the film's equilibria with its two neighbouring solids. In rev-vdW-DF2's tests of this slab with Cl, CO and an adatom, a finer k-mesh than the energies' moved an energy of adsorption by up to 0.007 eV (0.4%), a wider cell (where the site was the same) by 0.01 eV (0.6%), and more held layers by 0.05 eV (2.7%), where the percentages are of those energies' mean size. The clean slab has no moment in rev-vdW-DF2, but r²SCAN+rVV10 has a magnetic state that is 1 meV an atom lower, which isn't used.", "method": "Plane-wave PAW DFT. rev-vdW-DF2 made the structures and vibrations, from starts that learned potentials proposed, and r²SCAN+rVV10, optB88-vdW and RPBE are single points on those structures. optB88-vdW is close kin to rev-vdW-DF2, so their agreement shows little, and RPBE has no dispersion, so it binds large fragments too weakly. A star marks what is adsorbed. Each fragment is alone in its cell on a clean face, where a film that grows is crowded and rough. Energies are electronic, with no zero-point energy unless they say so. The slab is Al32Ru32, with its lowest 32 atoms held, in a cell of 1.01 nm² by 22.5 Å, with a dipole correction. Its k-mesh is 2×2 shifted for structures and 3×3 for energies, which are extrapolated from a Gaussian smearing of 0.2 eV. Each energy had a search for lower electronic states. rev-vdW-DF2's also tested for a magnet, and the other methods have spin only where it found one. Free molecules and solids were relaxed in rev-vdW-DF2 too, in cells and meshes of their own, and each method has one cutoff for them and the slab. Atoms count as bonded within 1.22 times the sum of their covalent radii plus 0.1 Å, and hollows of different stacking aren't told apart. Wavenumbers are with the slab held still, so by the reduced mass the stretch of a bond to one of its atoms is too low, by up to about half where that atom is much the lighter.", "search": "The learned potential PET-MAD relaxed 112 starts, which were made by docking it at random sites. It then tried 64 changes to the lowest. Another learned potential relaxed 144 more starts. DFT relaxed 7 of the proposed structures.", "known_errors": ["Against 9 binding energies of H, O and small molecules on Ru, Rh and Ir, derived from measurements, the mean absolute error was 0.33 eV (29% of the mean size) in rev-vdW-DF2, 0.49 (43%) in r²SCAN+rVV10, 0.33 (29%) in optB88-vdW and 0.29 (25%) in RPBE. In rev-vdW-DF2, all of them were too strong. RPBE's error is mostly that of NH₃ and two alkanes, which it binds too weakly or not at all. In rev-vdW-DF2, 7 differences between them of over 0.2 eV (0.61 on average) were 25% off, and 100% had the right sign. So rev-vdW-DF2 missed our pass mark (0.2 eV and 25%, with differences under 50% off and 85% right in sign). Trends between faces are barely tested. No measured case had a halogen, a precursor or a large ligand, or was on Mo or a compound.", "In all 26 whole reactions that were checked against tabulated enthalpies (of metal halides, carbonyls and RuO₄), all four methods put the way from the gaseous precursor to the film too far uphill, by a mean 1.6 to 1.9 eV a molecule (47% to 57% of the mean size). Their spread doesn't show this error, and how it's shared among the steps is unknown.", "A random 75 early fragments were searched again, about three times as hard and from another seed. In rev-vdW-DF2 that found a state over 0.1 eV lower (3% of a mean formation energy) in 6 of them, by at most 0.8 eV. The larger ones among them had had about 50 to 65 starts on PET-MAD, where later ones have 112."], "first_starts_that_became_something_else_on_PET-MAD": {"RuCl2* + Cl*": 47, "RuCl* + 2 Cl*": 2}, "adsorption_energy_eV": {"reaction": "RuCl3(g) → RuCl3*", "unpaired_electrons_in_the_gas": 3, "rev-vdW-DF2": -4.99, "r²SCAN+rVV10": -4.97, "optB88-vdW": -4.85, "RPBE": -3.15, "range": "1.84 eV, 41% of their mean size (0.14 eV without RPBE)", "signs": "agree"}, "formation_energy_eV": {"reaction": "Ru(solid) + 3 HCl(g) → RuCl3* + 1.5 H2(g)", "rev-vdW-DF2": -2.27, "r²SCAN+rVV10": -2.61, "optB88-vdW": -2.41, "RPBE": -0.95, "range": "1.66 eV, 81% of their mean size (0.34 eV without RPBE)", "signs": "agree"}, "desorption": {"about": "Whole, by detailed balance with an ideal gas, assuming that every collision sticks with no barrier, on 15 sites a nm². It may react sooner. The adsorbate's atoms vibrate harmonically on a rigid slab, with imaginary modes and those under 50 cm⁻¹ raised to that, which understates the entropy of what is loosely bound.", "°C": [200, 300, 400], "rev-vdW-DF2_zero_point_change_on_adsorbing_eV": 0.03, "free_energy_of_adsorption_at_10_Pa_eV": {"rev-vdW-DF2": [-3.49, -3.19, -2.9], "r²SCAN+rVV10": [-3.46, -3.17, -2.87], "optB88-vdW": [-3.35, -3.05, -2.76], "RPBE": [-1.65, -1.35, -1.05]}, "log10_rate_constant_per_s": {"rev-vdW-DF2": [-33.5, -24.4, -18.0], "r²SCAN+rVV10": [-33.2, -24.1, -17.8], "optB88-vdW": [-32.0, -23.1, -17.0], "RPBE": [-13.8, -8.2, -4.2], "range": [19.7, 16.2, 13.8], "range_without_RPBE": [1.5, 1.3, 1.0]}}, "in_rev-vdW-DF2": {"bonded": "Ru to 2 Al and 2 Ru; Cl to 1 Ru; Cl to 2 Ru (×2)", "bonds_to_the_slab_Å": {"Ru1–Al(s)": [2.4, 2.55], "Ru1–Ru(s)": [2.74, 2.81], "Cl2–Ru(s)": [2.46], "Cl3–Ru(s)": [2.43, 2.54], "Cl4–Ru(s)": [2.4, 2.75]}, "own_bonds_Å": {"Ru1–Cl2": 2.53, "Ru1–Cl3": 2.36, "Ru1–Cl4": 2.38}, "bader_charge_e": -1.66, "bader_charges_e": {"Ru1": -0.27, "Cl2": -0.48, "Cl3": -0.45, "Cl4": -0.46}, "work_function_eV": {"clean": 4.91, "with_it": 5.05}, "d_band_centre_of_the_bonded_atoms_when_clean_eV": -0.83, "largest_move_of_a_slab_atom_Å": 0.21, "wavenumbers_cm-1": "55 80 104 111 129 154 179 187 193 198 245 278", "poses_and_their_eV_above_it_on_the_structures_mesh": [["Ru to 2 Al and 2 Ru; Cl to 2 Ru (×3)", -0.02], ["Ru to 2 Al and 2 Ru; Cl to 1 Ru; Cl to 2 Ru (×2)", 0.0], ["Ru to 2 Al and 2 Ru; Cl to 2 Ru (×2); Cl to 1 Ru", 0.0], ["Ru to 1 Al and 2 Ru; Cl to 1 Ru (×3)", 0.22]], "structure_Å": "Ru1 0.00 0.00 1.83; Cl2 0.02 -2.47 2.37; Cl3 -2.34 0.13 2.11; Cl4 2.36 0.08 2.15; Al(s) 0.89 1.50 -0.03; Al(s) -0.71 -1.10 -0.19; Ru(s) -1.65 1.39 0.15; Ru(s) 1.93 -0.95 0.02; Ru(s) 0.13 -3.49 0.13; Ru(s) -3.33 -0.94 0.03; Ru(s) 3.55 1.38 0.04"}, "doubts": ["Some of these results are doubtful; see the notes after them."], "notes_on_the_results": {"doubts": ["In DFT 1 of its 7 starts didn't stay whole, and the lowest of those became RuCl2* + Cl*, so this minimum may be a high and short-lived one, whose energy is no guide to how strongly the face binds it."]}, "run_times": ["a search for a fragment's poses with the learned potential PET-MAD (68 atoms): 263 s on 16 vCPUs (AMD EPYC).", "relaxations with a learned potential, and not DFT (68 atoms): 7 s on one shared H100.", "rev-vdW-DF2 relaxation of a slab, 8 runs (64 to 68 atoms): 22 to 338 s each on 16 vCPUs (AMD EPYC, Intel Xeon).", "rev-vdW-DF2 single point on a slab, with a search for lower electronic states, 4 runs (64 to 68 atoms): 40 to 566 s each on 16 vCPUs (AMD EPYC, Intel Xeon).", "r²SCAN+rVV10 single point on a slab, with a search for lower electronic states, 2 runs (64 to 68 atoms): 60 to 106 s each on 16 vCPUs (AMD EPYC, Intel Xeon).", "optB88-vdW single point on a slab, with a search for lower electronic states, 2 runs (64 to 68 atoms): 61 to 83 s each on 16 vCPUs (Intel Xeon).", "RPBE single point on a slab, with a search for lower electronic states, 2 runs (64 to 68 atoms): 17 to 22 s each on 16 vCPUs (AMD EPYC, Intel Xeon).", "rev-vdW-DF2 force constants of an adsorbate by finite differences in the DFT code (68 atoms): 207 s on 16 vCPUs (Intel Xeon)."]}